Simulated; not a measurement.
{"series": "Guests making the same hops into vacancies of amorphous Ru₃₇Ta₃₇N₂₆, in which only the guest changes", "guest": "Ru", "host": "amorphous Ru₃₇Ta₃₇N₂₆", "what": "One Ru atom on a site of Ru or Ta, hopping into a vacancy of that site's element beside it. A real glass needn't diffuse by vacancies, which can close up, above all when it's warm.", "method": "Plane-wave PAW DFT in our DFT code, in neutral cells at the host's own lattice, with a Gaussian smearing of 0.1 eV and no vibrational terms. r²SCAN relaxed the atoms to about 0.025 eV/Å, and ran climbing-image elastic bands to 0.06, at the one k-point (¼, ¼, ¼) and without the program's default test that a top has only one unstable direction. Its energies are single points with a search for lower electronic states, on a shifted 2×2×2 mesh, with a smooth cutoff centred on 510 eV, and are extrapolated to no smearing. PBEsol and RPBE have the same structures, scaled to the host's volume in that functional, with no relaxation or search of their own, so a very low barrier can come out negative. They start from r²SCAN's state, or for a foreign guest from V to Ni afresh, with a moment on it.", "search": "The learned potential PET-MAD-S 1.6 tried 24 random vacancies, each with up to three of its nearest like atoms. 21 stayed open at both ends of a hop with a barrier, and each took its easiest such hop. r²SCAN ran 12 of them for the host's own atom, and these are among those that it confirmed. So they aren't a fair sample of all its sites, and probably favour that atom over a guest. A guest starts from that atom's band. The potential also relaxed three bowed paths for it, and r²SCAN ran the lowest that went another way, if that was about as low. Other neighbours' hops, and the vacancy's way back round the guest, weren't tried.", "definitions": "The substitution energy is that of exchanging a host atom for the guest, with both elements as reservoirs. It and the binding count from any lower state to which the host relaxed once its atom was put back (host_settled_by_eV). A vacancy's formation energy is against its own element too. The binding is positive where the guest makes the vacancy cheaper to form. The barrier is the path's top over its start. The activation over the host's own atom is the guest's barrier, less that atom's on the same hop and less the binding. An element's reference is its crystal, relaxed in each functional: hexagonal close-packed Ru; body-centred cubic Ta. A rate is (kT/h) exp(−barrier/kT), with that prefactor assumed, for a guest that is already at the start. It ignores the hop back, and so is no rate of diffusion. Neighbours lie within 0.45 Å of the sum of the two covalent radii. Charges and volumes are Bader's, and are null where the program warned of unstable basins at or beside the guest, and for Be, whose charges proved erratic. Moments are Hirshfeld's, and in a host that is otherwise no magnet a small one on the cell alone may be an artefact. atoms_near lists those within 3.6 Å of the guest, by their x, y and z from it in Å. band is at the one k-point, and gives each image's distance of the guest from its start in Å, and its energy in eV. Of the other bands, an unfinished one was usually stopped as too high, so its top is no saddle, and one to no well ends under 0.05 eV below its top. band's_warnings are the program's own codes. estimated_change_at_a_relaxed_volume_eV comes from the pressures and the bulk modulus, and isn't included in any value.", "lab_check": "This sort of host hasn't been checked. In metallic glasses, changes between guests in the main method's mean activation over the host's own atom missed those in measured activation energies of diffusion by 105% of their size.", "known_errors": "Sites differ, and one guest's barriers in one host scatter by a median 60% of their mean. A missed path leaves a barrier too high. Twice as many bowed paths from another seed moved 48 barriers by a mean of 0.000 eV (0.0% of their mean size). Going from the one k-point to the mesh moved 1309 barriers of voids and vacancies by a mean of 0.05 eV (5% of their mean size), and a 3×3×3 mesh then moved 16 voids' barriers by a mean of 0.02 eV (1% of their mean size). VASP's r²SCAN, on the same structures, differed from 23 barriers by a mean of 0.005 eV (0.5% of their mean size). The test of a top's order left 13 voids' barriers unchanged, 12 of them in metallic glasses. Three more, in trial cells of nitrides, gave no comparison, as the repeat found a lower start. No larger cell was tried.", "the_host": {"cells": "3 periodic cells with no surface, chosen from four or five for a low energy and no strong Bragg peak, though so small a cell can be partly ordered or demixed. Learned potentials quenched them from the melt (NEP89, under 1 GPa, at about 40 and 100 K/ps), with springs to keep hot anions from pairing. The learned PET-MAD-S 1.6 annealed each briefly and kept whichever of 540 or more local disturbances, swaps of unlike atoms among them, lowered it, and r²SCAN relaxed it to about zero stress. Such a glass can still settle further, and a deposited film can be more porous, less pure or crystalline.", "atoms_in_a_cell": {"N": 28, "Ru": 40, "Ta": 40}, "in_r²SCAN_without_spin": {"density_g_cm3": 13.24, "one_cell's_rough_bulk_modulus_GPa": 230, "states_at_the_Fermi_level_per_eV_and_atom": 0.48, "mean_Bader_charges_e": {"N": -1.59, "Ru": -0.57, "Ta": 1.68}}}, "over_the_hops": {"on_Ru_sites": {"barrier_eV": {"count": 2, "mean": {"r²SCAN": 1.46, "PBEsol": 1.39, "RPBE": 1.36}, "r²SCAN's_range": [0.83, 2.09], "r²SCAN's_standard_error": 0.63, "methods'_agreement_beyond_0.05_eV": {"on_each_member's_sign": {"agree": 2, "disagree": 0}, "on_each_pair's_order": {"agree": 1, "disagree": 0}}}}, "on_Ta_sites": {"substitution_energy_eV": {"count": 2, "mean": {"PBEsol": 2.18, "RPBE": 2.17}, "r²SCAN's_range": [2.36], "r²SCAN's_standard_error": 0.03, "methods'_agreement_beyond_0.05_eV": {"on_each_member's_sign": {"agree": 2, "disagree": 0}, "on_each_pair's_order": {"agree": 0, "disagree": 0, "too_close_to_tell": 1}}}, "binding_to_the_vacancy_eV": {"count": 2, "mean": {"PBEsol": -0.13, "RPBE": -0.12}, "r²SCAN's_range": [-0.28], "r²SCAN's_standard_error": 0.13, "methods'_agreement_beyond_0.05_eV": {"on_each_member's_sign": {"agree": 1, "disagree": 0, "too_close_to_tell": 1}, "on_each_pair's_order": {"agree": 0, "disagree": 1}}}, "barrier_eV": {"count": 2, "mean": {"PBEsol": 1.01, "RPBE": 0.87}, "r²SCAN's_range": [0.85], "r²SCAN's_standard_error": 0.11, "methods'_agreement_beyond_0.05_eV": {"on_each_member's_sign": {"agree": 2, "disagree": 0}, "on_each_pair's_order": {"agree": 0, "disagree": 0, "too_close_to_tell": 1}}}, "activation_over_the_host's_own_atom_eV": {"count": 2, "mean": {"PBEsol": -0.42, "RPBE": -0.51}, "r²SCAN's_standard_error": 0.2, "methods'_agreement_beyond_0.05_eV": {"on_each_member's_sign": {"agree": 2, "disagree": 0}, "on_each_pair's_order": {"agree": 1, "disagree": 0}}}}}, "hops": [{"hop": 1, "cell": 1, "between_sites_of": "Ru", "barrier_eV": {"r²SCAN": 0.83, "PBEsol": 0.74, "RPBE": 0.73}, "end_over_start_eV": {"r²SCAN": -0.01, "PBEsol": -0.26, "RPBE": -0.08}, "vacancy's_formation_energy_with_no_guest_eV": {"PBEsol": 1.61, "RPBE": 1.44}, "log10_of_the_hop's_rate_per_s": {"100 °C": {"r²SCAN": 1.6, "PBEsol": 2.9, "RPBE": 3.1, "spread": 1.5}, "400 °C": {"r²SCAN": 6.9, "PBEsol": 7.6, "RPBE": 7.7, "spread": 0.8}}, "in_r²SCAN": {"at_the_start": {"neighbours": {"Ru": {"count": 6, "shortest_Å": 2.58, "mean_Å": 2.77}, "Ta": {"count": 5, "shortest_Å": 2.54, "mean_Å": 2.81}}, "charge_e": -0.64, "volume_Å³": 17.0, "moment_μB": 0.0, "atoms_near": "Ta 2.39 0.87 -0.09; Ru -1.70 0.85 -1.74; Ru 0.21 -1.40 2.17; Ta -2.25 -1.16 0.79; Ta 0.72 -0.23 -2.57; Ru 1.19 1.12 2.14; Ta -0.80 2.62 0.37; Ru -0.30 -2.80 -0.12; Ru -1.54 0.66 2.39; Ru 0.74 2.29 -1.78; Ta -1.74 -1.75 -2.36; Ru -3.11 1.72 0.53"}, "at_the_top": {"neighbours": {"Ru": {"count": 5, "shortest_Å": 2.57, "mean_Å": 2.86}, "Ta": {"count": 6, "shortest_Å": 2.54, "mean_Å": 2.98}}, "charge_e": -0.65, "volume_Å³": 18.8, "moment_μB": 0.0, "atoms_near": "Ta -0.12 1.08 -2.30; Ru -1.41 -2.13 0.26; Ta 1.38 2.19 0.27; Ru -0.92 -0.43 2.46; Ru 2.32 -0.22 -1.50; Ta 0.51 -1.91 -2.14; Ru 0.12 2.02 2.35; Ru -2.34 1.84 -1.19; Ta -3.07 -0.15 0.98; Ta 2.26 -2.36 0.36; Ta -2.51 -0.71 -2.03"}, "moving_most_across_the_top": "the guest", "at_the_end": {"neighbours": {"Ru": {"count": 6, "shortest_Å": 2.55, "mean_Å": 2.86}, "Ta": {"count": 5, "shortest_Å": 2.57, "mean_Å": 2.78}}, "charge_e": -0.8, "volume_Å³": 17.9, "moment_μB": 0.0}, "jump_Å": 2.26, "neighbours_left_behind": 6, "other_atoms_that_moved_over_1_Å": [], "band": [[0.0, 0.0], [0.1, 0.01], [0.5, 0.28], [1.0, 0.62], [1.4, 0.76], [1.8, 0.54], [2.2, 0.09], [2.2, 0.09], [-0.09]], "moved_with_spin": false, "rise_in_the_cell's_pressure_from_start_to_top_GPa": 0.17, "estimated_change_at_a_relaxed_volume_eV": {"barrier": 0.01}}}, {"hop": 2, "cell": 1, "between_sites_of": "Ta", "barrier_eV": {"r²SCAN": 0.85, "PBEsol": 0.72, "RPBE": 0.86}, "end_over_start_eV": {"r²SCAN": 0.22, "PBEsol": 0.06, "RPBE": 0.27}, "substitution_energy_eV": {"PBEsol": 2.13, "RPBE": 2.19}, "binding_to_the_vacancy_eV": {"PBEsol": -0.18, "RPBE": 0.03}, "activation_over_the_host's_own_atom_eV": {"r²SCAN": -0.6, "PBEsol": -0.53, "RPBE": -0.74}, "barrier_of_the_host's_own_atom_eV": {"r²SCAN": 1.47, "PBEsol": 1.43, "RPBE": 1.57}, "vacancy's_formation_energy_with_no_guest_eV": {"r²SCAN": 2.0, "PBEsol": 2.26, "RPBE": 1.8}, "log10_of_the_hop's_rate_per_s": {"100 °C": {"r²SCAN": 1.4, "PBEsol": 3.1, "RPBE": 1.3, "spread": 1.8}, "400 °C": {"r²SCAN": 6.8, "PBEsol": 7.7, "RPBE": 6.7, "spread": 1.0}}, "in_r²SCAN": {"with_no_vacancy": {"distance_from_the_site_Å": 0.2, "neighbours": {"N": {"count": 3, "shortest_Å": 2.05, "mean_Å": 2.13}, "Ru": {"count": 5, "shortest_Å": 2.71, "mean_Å": 3.01}, "Ta": {"count": 7, "shortest_Å": 2.82, "mean_Å": 3.01}}, "charge_e": 0.14, "volume_Å³": 15.4, "moment_μB": 0.0}, "at_the_start": {"neighbours": {"N": {"count": 2, "shortest_Å": 2.08, "mean_Å": 2.08}, "Ru": {"count": 5, "shortest_Å": 2.53, "mean_Å": 2.78}, "Ta": {"count": 5, "shortest_Å": 2.71, "mean_Å": 2.94}}, "charge_e": 0.08, "volume_Å³": 15.0, "moment_μB": 0.0, "atoms_near": "N -1.33 1.37 -0.81; N -1.23 -1.60 -0.54; Ru 0.16 2.52 0.14; Ta 2.56 0.87 -0.26; Ru 1.48 -1.30 1.92; Ru 0.04 1.45 -2.34; Ru 1.43 1.40 2.04; Ta -2.29 1.41 1.02; N 1.02 -2.70 0.47; Ta 0.25 -2.58 -1.51; Ru 1.66 -0.73 -2.41; Ta -1.02 -2.50 1.36; Ta -0.60 0.13 3.00; N -2.22 -0.65 2.06"}, "at_the_top": {"neighbours": {"N": {"count": 2, "shortest_Å": 2.06, "mean_Å": 2.09}, "Ru": {"count": 5, "shortest_Å": 2.53, "mean_Å": 2.91}, "Ta": {"count": 4, "shortest_Å": 2.71, "mean_Å": 3.17}}, "charge_e": 0.23, "volume_Å³": 17.2, "moment_μB": 0.0, "atoms_near": "N -1.25 1.25 1.05; N -0.52 -1.51 1.40; Ru 0.89 2.23 -0.80; Ru 2.53 -0.64 -0.48; Ta 0.96 -2.49 0.43; Ru 0.59 2.19 1.86; Ta -2.13 -2.01 0.31; N -2.72 -0.65 -1.25; Ru 1.77 0.59 -2.58; Ru 0.84 -1.97 -2.43; Ta -1.53 3.15 0.07; Ta -3.39 0.78 0.49"}, "moving_most_across_the_top": "Ru, 5.2 Å from the guest", "at_the_end": {"neighbours": {"N": {"count": 2, "shortest_Å": 2.2, "mean_Å": 2.28}, "Ru": {"count": 5, "shortest_Å": 2.51, "mean_Å": 2.85}, "Ta": {"count": 5, "shortest_Å": 2.67, "mean_Å": 3.04}}, "charge_e": 0.07, "volume_Å³": 15.8, "moment_μB": 0.0}, "jump_Å": 2.91, "neighbours_left_behind": 8, "other_atoms_that_moved_over_1_Å": [], "band": [[0.0, 0.0], [0.1, 0.05], [0.2, 0.11], [0.5, 0.14], [0.8, 0.09], [1.5, 0.7], [1.9, 0.72], [2.0, 0.82], [2.2, 0.8], [2.7, 0.43], [2.9, 0.3]], "moved_with_spin": false, "rise_in_the_cell's_pressure_from_start_to_top_GPa": -1.18, "estimated_change_at_a_relaxed_volume_eV": {"barrier": -0.1}}}, {"hop": 3, "cell": 2, "between_sites_of": "Ta", "barrier_eV": {"PBEsol": 1.3, "RPBE": 0.88}, "end_over_start_eV": {"r²SCAN": -0.18, "PBEsol": 0.01, "RPBE": -0.4}, "substitution_energy_eV": {"r²SCAN": 2.36, "PBEsol": 2.23, "RPBE": 2.16}, "binding_to_the_vacancy_eV": {"r²SCAN": -0.28, "PBEsol": -0.08, "RPBE": -0.28}, "activation_over_the_host's_own_atom_eV": {"PBEsol": -0.3, "RPBE": -0.27}, "barrier_of_the_host's_own_atom_eV": {"r²SCAN": 1.54, "PBEsol": 1.68, "RPBE": 1.43}, "vacancy's_formation_energy_with_no_guest_eV": {"r²SCAN": 2.91, "PBEsol": 3.19, "RPBE": 2.65}, "log10_of_the_hop's_rate_per_s": {"100 °C": {"r²SCAN": -1.5, "PBEsol": -4.6, "RPBE": 1.0, "spread": 5.6}, "400 °C": {"r²SCAN": 5.2, "PBEsol": 3.4, "RPBE": 6.6, "spread": 3.2}}, "in_r²SCAN": {"with_no_vacancy": {"distance_from_the_site_Å": 0.2, "neighbours": {"N": {"count": 3, "shortest_Å": 2.03, "mean_Å": 2.08}, "Ru": {"count": 3, "shortest_Å": 2.69, "mean_Å": 2.75}, "Ta": {"count": 6, "shortest_Å": 2.89, "mean_Å": 3.11}}, "volume_Å³": 16.4, "moment_μB": 0.0}, "at_the_start": {"neighbours": {"N": {"count": 3, "shortest_Å": 2.04, "mean_Å": 2.1}, "Ru": {"count": 4, "shortest_Å": 2.58, "mean_Å": 2.83}, "Ta": {"count": 4, "shortest_Å": 2.84, "mean_Å": 3.07}}, "charge_e": 0.46, "volume_Å³": 16.6, "moment_μB": 0.0, "atoms_near": "N -0.42 -1.99 -0.18; N 0.64 1.84 0.83; N 2.02 -0.51 0.54; Ru 0.21 0.08 -2.57; Ru -2.15 0.44 -1.49; Ru -1.02 2.58 -0.13; Ta 2.47 0.52 -1.29; Ta -2.77 0.95 1.02; Ta -2.36 -1.98 0.48; Ta 2.47 1.21 1.69; Ru -1.59 -2.01 -2.11; N -2.48 -0.82 2.19"}, "at_the_top": {"neighbours": {"N": {"count": 2, "shortest_Å": 1.95, "mean_Å": 2.02}, "Ru": {"count": 4, "shortest_Å": 2.43, "mean_Å": 2.81}, "Ta": {"count": 4, "shortest_Å": 2.71, "mean_Å": 3.06}}, "charge_e": 0.38, "volume_Å³": 17.0, "moment_μB": 0.4, "cell's_moment_μB": 0.6, "moment's_size_in_each_method_μB": {"r²SCAN": 0.4, "PBEsol": 0.0, "RPBE": 0.0}, "atoms_near": "N -0.63 -1.10 1.48; N 1.78 0.35 1.05; Ru -0.02 0.88 -2.27; Ru -2.16 1.18 -0.84; Ta 2.17 1.43 -0.78; Ru -1.95 -1.15 -1.81; Ta -2.53 -1.22 0.95; N 0.48 2.80 1.47; Ta -0.01 -2.89 1.37; Ru 2.30 -0.50 -2.34; Ta 3.03 -1.21 0.88; N 1.69 -3.04 0.23"}, "moving_most_across_the_top": "the guest", "at_the_end": {"neighbours": {"N": {"count": 2, "shortest_Å": 1.99, "mean_Å": 2.11}, "Ru": {"count": 7, "shortest_Å": 2.59, "mean_Å": 2.77}, "Ta": {"count": 2, "shortest_Å": 2.85, "mean_Å": 2.86}}, "charge_e": 0.22, "volume_Å³": 15.6, "moment_μB": 0.0}, "jump_Å": 3.33, "neighbours_left_behind": 8, "other_atoms_that_moved_over_1_Å": [], "band": [[0.0, 0.0], [0.2, 0.4], [1.0, 1.12], [2.0, 0.62], [2.0, 0.13], [2.2, -0.05], [2.6, 0.1], [3.2, 0.05], [3.3, 0.01]], "band's_warnings": ["neb_end_point"], "moved_with_spin": false, "rise_in_the_cell's_pressure_from_start_to_top_GPa": 1.23, "estimated_change_at_a_relaxed_volume_eV": {"barrier": 0.08}}}, {"hop": 4, "cell": 3, "between_sites_of": "Ru", "barrier_eV": {"r²SCAN": 2.09, "PBEsol": 2.05, "RPBE": 1.98}, "end_over_start_eV": {"r²SCAN": 1.24, "PBEsol": 1.11, "RPBE": 1.08}, "vacancy's_formation_energy_with_no_guest_eV": {"r²SCAN": 0.49, "PBEsol": 0.74, "RPBE": 0.46}, "log10_of_the_hop's_rate_per_s": {"100 °C": {"r²SCAN": -15.3, "PBEsol": -14.7, "RPBE": -13.9, "spread": 1.4}, "400 °C": {"r²SCAN": -2.5, "PBEsol": -2.2, "RPBE": -1.7, "spread": 0.8}}, "in_r²SCAN": {"at_the_start": {"neighbours": {"N": {"count": 1, "shortest_Å": 2.01, "mean_Å": 2.01}, "Ru": {"count": 4, "shortest_Å": 2.77, "mean_Å": 2.87}, "Ta": {"count": 6, "shortest_Å": 2.49, "mean_Å": 2.88}}, "charge_e": -0.47, "volume_Å³": 17.7, "moment_μB": 0.0, "atoms_near": "N 0.53 -1.87 -0.54; Ta -1.76 0.12 1.75; Ta 1.32 2.32 -0.42; Ta -0.99 1.44 -2.10; Ru -0.82 -1.55 -2.14; N 1.11 1.16 -2.29; Ru -1.19 2.45 0.68; Ta 0.88 -1.08 2.46; Ru 0.71 1.53 2.37; Ru -2.88 0.39 -0.70; Ta -1.28 -2.81 0.12; Ta 1.86 -1.98 -2.12; N -0.09 -2.90 1.91; N 2.73 -1.61 1.61"}, "at_the_top": {"neighbours": {"N": {"count": 2, "shortest_Å": 2.17, "mean_Å": 2.25}, "Ru": {"count": 2, "shortest_Å": 2.94, "mean_Å": 3.02}, "Ta": {"count": 6, "shortest_Å": 2.6, "mean_Å": 2.83}}, "charge_e": -0.21, "volume_Å³": 17.5, "moment_μB": 0.0, "atoms_near": "N -1.22 -1.64 -0.73; N 1.05 -1.46 1.46; Ta -0.45 2.49 -0.62; Ta -0.83 -0.95 2.42; Ta 1.72 0.50 2.12; N 2.01 -0.98 -1.65; Ta 1.27 0.85 -2.47; Ta 0.09 -1.82 -2.29; Ru -1.01 1.69 2.19; N -0.72 1.43 -2.56; Ta -0.13 -3.00 0.53; Ru 2.42 1.93 -0.13"}, "moving_most_across_the_top": "the guest", "at_the_end": {"neighbours": {"N": {"count": 2, "shortest_Å": 2.03, "mean_Å": 2.05}, "Ru": {"count": 1, "shortest_Å": 2.73, "mean_Å": 2.73}, "Ta": {"count": 9, "shortest_Å": 2.7, "mean_Å": 2.96}}, "charge_e": -0.49, "volume_Å³": 18.5, "moment_μB": 0.0}, "jump_Å": 3.23, "neighbours_left_behind": 8, "other_atoms_that_moved_over_1_Å": [], "band": [[0.0, 0.0], [0.2], [0.7, 0.98], [1.3, 1.86], [1.8, 2.19], [1.76], [2.6, 1.76], [3.1, 1.42], [3.2, 1.2]], "moved_with_spin": false, "rise_in_the_cell's_pressure_from_start_to_top_GPa": -0.11, "estimated_change_at_a_relaxed_volume_eV": {"barrier": -0.01}}}], "run_times": ["r²SCAN relaxations and elastic bands in our DFT code, for a hop into a vacancy, 6 runs (107 atoms): 36 to 122 s each on one H200.", "searches for lower electronic states, and single points in r²SCAN, PBEsol and RPBE, in our DFT code, 10 runs (107 to 108 atoms): 42 to 153 s each on one H200.", "a search for paths on the learned potential PET-MAD-S 1.6, 2 runs (107 atoms): 430 to 433 s each on 4 vCPUs (Intel Xeon).", "r²SCAN relaxations in our DFT code, of a guest on the host's site, 2 runs (108 atoms): 247 to 371 s each on 8 vCPUs (AMD EPYC).", "r²SCAN relaxation of an element's crystal in our DFT code, 2 runs (1 to 2 atoms): 11 to 12 s each on 8 vCPUs (AMD EPYC).", "PBEsol relaxation of an element's crystal in our DFT code, 2 runs (1 to 2 atoms): 8 to 9 s each on 8 vCPUs (AMD EPYC).", "RPBE relaxation of an element's crystal in our DFT code, 2 runs (1 to 2 atoms): 8 to 9 s each on 8 vCPUs (AMD EPYC).", "searches for lower electronic states, and single points in r²SCAN, PBEsol and RPBE, in our DFT code (108 atoms): 48 s on one H100."]}